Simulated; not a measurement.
{"formula": "Pt2Ag3", "space_group": "Pm", "property": "relaxed structure and formation energy", "method": {"name": "r²SCAN", "program": "our DFT code", "known_error": "On alloys and other crystals with few anions or none in our tests, it missed measured formation enthalpies by 0.05 eV per atom and volumes by 1.5% on average. Its competing phases and elements may have used any of our builds. Put on one zero, their energies agreed within 0.13 meV per atom in nine of ten, but about one magnetic run in fifty ended in another state."}, "notes": ["A learned potential took the relaxation's first steps, and DFT finished it. No distortion of lower symmetry was looked for, except any that an order of spins or orbitals brings, so the crystal may be unstable against one.", "The values with spin–orbit coupling rest on a further run, with no atom moved. All the others leave it out. In our tests on six compounds, our DFT code and VASP differed by 0.01 eV per atom on average in the coupling's effect on the formation energy.", "The hull is built from a list of measured and predicted phases of these elements, in the same method. Most of those were relaxed by a learned potential and then loosely by DFT, which in a few left the potential's cell as it was.", "In our tests the cohesive energies of 22 transition metals missed by 0.4 eV per atom on average, and a compound carries its elements' errors in proportion.", "The states at the Fermi level are averaged over about 0.1 eV.", "A label such as Pt1 counts that element's sites, in the structure's order.", "The formation energy is relative to fcc Pt and fcc Ag."], "caution": "Some of these results are doubtful; see the notes after them.", "values": {"formation_energy_eV_per_atom": -0.028, "energy_above_hull_meV_per_atom": 39, "cohesive_energy_eV_per_atom": 4.02, "band_gap_eV": 0.0, "states_at_fermi_level_per_eV_per_atom": 0.44, "unenhanced_sommerfeld_coefficient_mJ_per_K2_per_mol_of_atoms": 1.04, "density_g_per_cm3": 14.54, "volume_Å3_per_atom": 16.3, "magnetic_order": "none", "formation_energy_with_spin_orbit_eV_per_atom": -0.015, "band_gap_with_spin_orbit_eV": 0.0, "states_at_fermi_level_with_spin_orbit_per_eV_per_atom": 0.46, "dimensions_of_bonding": 3, "is_polar": true, "nearest_neighbours_Å": {"Pt–Pt": 2.75, "Ag–Ag": 2.76}, "neighbours": {"Pt1 and Pt3": "5 Pt at 2.75 to 2.82 Å and 7 Ag at 2.83 to 2.94 Å [cuboctahedron]", "Pt2": "4 Pt (2 at 2.76 and 2 at 2.81 Å) and 8 Ag at 2.82 to 2.91 Å [cuboctahedron]", "Pt4": "8 Pt (2 at 2.75, 2 at 2.76 and 4 at 2.81 Å) and 4 Ag (1 at 2.85, 2 at 2.88 and 1 at 2.96 Å) [cuboctahedron]", "Ag1 and Ag4": "8 Ag at 2.76 to 2.91 Å and 4 Pt at 2.82 to 2.94 Å [cuboctahedron]", "Ag2": "10 Ag at 2.81 to 2.88 Å and 2 Pt at 2.88 and 2.89 Å [cuboctahedron]", "Ag3": "6 Ag at 2.76 to 2.88 Å and 6 Pt (2 at 2.85, 2 at 2.88 and 2 at 2.94 Å) [cuboctahedron]", "Ag5 and Ag6": "7 Ag at 2.81 to 2.91 Å and 5 Pt at 2.83 to 2.96 Å [cuboctahedron]"}, "lowest_mixture_of_other_formulas": [{"formula": "PtAg2", "space_group": "P-3m1", "share_of_atoms": 0.6, "formation_energy_eV_per_atom": -0.057, "structure_is_from": "Alexandria"}, {"formula": "PtAg", "space_group": "R-3m", "share_of_atoms": 0.4, "formation_energy_eV_per_atom": -0.082, "structure_is_from": "the Materials Project"}], "energy_above_that_mixture_meV_per_atom": 39}, "structure": {"cell": {"a": 7.064, "b": 2.806, "c": 8.559, "beta": 106.09}, "sites": [["Pt", "1a", 0, 0, 0], ["Pt", "1a", 0.1928, 0, 0.6072], ["Pt", "1a", 0.399, 0, 0.1835], ["Pt", "1b", 0.2868, 0.5, 0.8957], ["Ag", "1a", 0.5894, 0, 0.7965], ["Ag", "1a", 0.7944, 0, 0.3987], ["Ag", "1b", 0.1001, 0.5, 0.3019], ["Ag", "1b", 0.4869, 0.5, 0.4884], ["Ag", "1b", 0.7029, 0.5, 0.0956], ["Ag", "1b", 0.8878, 0.5, 0.7003]], "relaxed_in": "r²SCAN", "before_relaxation": {"source": "a calculated one from the Alexandria database", "space_group": "Pm", "cell": {"a": 7.132, "b": 2.831, "c": 8.661, "beta": 106.36}, "sites": [["Pt", "1a", 0, 0, 0], ["Pt", "1a", 0.1922, 0, 0.6073], ["Pt", "1a", 0.3974, 0, 0.1835], ["Pt", "1b", 0.2865, 0.5, 0.8959], ["Ag", "1a", 0.5888, 0, 0.7967], ["Ag", "1a", 0.7934, 0, 0.3986], ["Ag", "1b", 0.0992, 0.5, 0.3013], ["Ag", "1b", 0.4861, 0.5, 0.4889], ["Ag", "1b", 0.7015, 0.5, 0.0954], ["Ag", "1b", 0.8882, 0.5, 0.7008]]}}, "notes_on_the_results": {"notes": ["Another structure of this formula, one from Alexandria in space group R-3m, lies 38 meV per atom below the crystal. That structure has a formation energy of −0.066 eV per atom and 16.2 Å³ per atom, and is listed with 5 atoms in its primitive cell. On its own mesh of k-points, that structure's gap is zero in r²SCAN.", "No lower state came from starting with parallel spins."]}, "run_times": {"relaxation_and_ground_state": ["The learned potential PET-MAD, first guess at the structure, which DFT may not use (10 atoms): 21 s on 4 vCPUs (AMD EPYC).", "Our DFT code, r²SCAN single point, 2 runs (10 atoms): 37 s (192 k-points, light settings) and 41 s (60 k-points, spin-polarised) on 4 vCPUs (Intel Xeon).", "Our DFT code, r²SCAN single point, 3 runs (10 atoms): from 22 s (192 k-points, spin-polarised, light settings) to 26 s (540 k-points) on 16 vCPUs (Intel Xeon), summing to 72 s.", "Our DFT code, r²SCAN relaxation, 2 runs (10 atoms): 14 s (216 k-points, 5 steps) and 1.9 min (540 k-points, 4 steps) on 16 vCPUs (Intel Xeon).", "Our DFT code, r²SCAN single point with band energies (10 atoms, 270 k-points, bands at 376 k-points): 67 s on 16 vCPUs (Intel Xeon).", "Our DFT code, r²SCAN single point with density of states (10 atoms, 120 k-points, 960-point k-mesh for the density of states): 34 s on 16 vCPUs (Intel Xeon).", "Our DFT code, r²SCAN+SOC single point with density of states (10 atoms, 120 k-points, 960-point k-mesh for the density of states): 1.9 min on 16 vCPUs (Intel Xeon).", "Together these used 2.0 vCPU-hours."]}}